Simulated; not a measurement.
{"formula": "CaTiTeO6", "space_group": "P-31c", "property": "elastic stiffness", "method": {"name": "r²SCAN, from the stresses under strains of about 1% with the atoms relaxed, at 0 K", "program": "dft", "known_error": "In our tests of r²SCAN on semiconductors and insulators without moments, the bulk modulus was typically 6% from the measured one (167 crystals), and the shear modulus 4%, mostly too high (57)."}, "notes": ["The constants are the independent ones, in Voigt's notation, with x along a and y in the plane of a and b.", "The first three moduli are a polycrystal's, as Hill's means of Reuss's and Voigt's bounds, and they give the sound speeds and the Debye temperature. The hydrostatic bulk modulus is a single crystal's, in the limit of zero pressure. The minimum conductivity is Cahill's estimate of what vibrations alone would carry in the same solid fully disordered, at high temperature, and isn't the crystal's.", "An elastically stable crystal can still have unstable vibrations.", "The values leave out spin–orbit coupling.", "The remaining notes are on the crystal's structure and ground state.", "In a wide-gap oxide of Ti, V, Nb, Ta, Mo or W, the gap in r²SCAN is typically 0 to 15% below the measured edge of absorption, by our tests."], "values": {"bulk_modulus_GPa": 111, "shear_modulus_GPa": 54.0, "young_modulus_GPa": 139, "poisson_ratio": 0.29, "elastically_stable": true, "elastic_constants_GPa": {"C11": 254, "C12": 123, "C13": 58.1, "C33": 119, "C44": 46.2, "C15": 14.9}, "density_g_per_cm3": 4.48, "hydrostatic_bulk_modulus_GPa": 99.5, "bulk_modulus_bounds_GPa": [99.5, 123], "shear_modulus_bounds_GPa": [50.5, 57.5], "universal_anisotropy_index": 0.92, "bulk_over_shear_modulus": 2.06, "young_moduli_along_x_y_z_GPa": [176, 176, 101], "linear_compressibilities_along_x_y_z_per_TPa": [1.6, 1.6, 6.85], "longitudinal_sound_speed_km_per_s": 6.39, "transverse_sound_speed_km_per_s": 3.47, "mean_sound_speed_km_per_s": 3.87, "debye_temperature_K": 493, "minimum_lattice_thermal_conductivity_W_per_m_K": 1.4}, "structure": {"cell": {"a": 5.161, "c": 10.01}, "sites": [["Ca", "2b", 0, 0, 0], ["Ti", "2c", "1/3", "2/3", 0.25], ["Te", "2d", "2/3", "1/3", 0.25], ["O", "12i", 0.0062, 0.3759, 0.6434]], "relaxed_in": "r²SCAN", "starting_structure": "a calculated one from the Alexandria database"}, "ground_state": {"method": "r²SCAN", "program": "dft", "energy_above_hull_meV_per_atom": 0, "magnetic_order": "none"}, "run_times": {"this_property": ["r²SCAN relaxation in a fixed cell for the elastic constants, 5 runs (18 atoms, 108 k-points): from 6 s (1 step) to 20 s (5 steps) on 16 vCPUs, summing to 73 s."]}}